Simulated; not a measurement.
{"property": "capture of carriers at a defect's level", "host": "germanium", "formula": "Ge", "space_group": "Fd-3m", "defect": "C on a site of Ge next to an interstitial H", "symbol": "C_Ge–H_i", "level": "(0/-1)", "method": "Every value is calculated by DFT, and not measured, in our plane-wave PAW DFT code. Each is under its method's name: the screened hybrid HSE06; DD-r²SCAN, which is r²SCAN with a share of 1/ε∞ = 0.065 of unscreened exact exchange; the middle-range hybrid HISS; or plain r²SCAN, whose gap is too narrow. The cell has 216 sites, on the measured lattice (at 298 K, doi:10.1107/S0021889875010965), with a shifted 2×2×2 k-mesh and smooth cutoffs centred on 480 eV (HSE06 and HISS) and 510 eV (DD-r²SCAN and r²SCAN). The defect's runs and the band edges take large frozen cores for Ge. Each charge's start came from a search of many sites, shapes and spins in r²SCAN and HSE06, on an earlier build. HSE06 relaxed those starts. To find two states that a downhill path joins, one charge's structure is then given the other charge and relaxed. Each method relaxed both states at those spins, and followed each along the line through the minima, with closed shells kept unpolarised. Lower electronic states were searched for at both minima's structures, and not at the other points. The points take a looser SCF tolerance than the default, which moved a test's energy by under 0.2 meV. Where the carrier leaves its orbital on the defect, the difference of the two curves is extended as a straight line. Levels have Kumagai and Oba's correction (Phys. Rev. B 89, 195205), and count from that method's own band edges. Cross-sections follow Alkauskas, Yan and Van de Walle (Phys. Rev. B 90, 075202), on each method's anharmonic curves. All take HSE06's electron–phonon coupling with the bands within 26 meV of the edge, uncorrected for the cell's charge, and a point charge's Sommerfeld factor at HSE06's harmonic mean mass. That analysis is by our own code. There is no spin–orbit coupling, dispersion term, vibrational entropy or narrowing of the gap by vibrations.", "lab_check": {"result": "This kind missed most of the marks that were set before it was compared with measurements. Only its levels passed. The figures are HSE06's, mostly for Si, Ge and GaN, and no gate oxide or silicon nitride was checked.", "levels": "Passed in HSE06 and DD-r²SCAN, and missed in the other two. 55 of 57 were found, and missed by 0.13 eV on average (10% of the gap), and by up to 0.67. DD-r²SCAN's missed by 0.13, HISS's by 0.18 and r²SCAN's by 0.28. Differences within a host missed by 0.14 eV, which is 90% of their mean size, though those over 0.2 eV had the right sign in 93% of pairs. The only three in oxides (Ga₂O₃ and ZnO) were all about 0.4 eV too shallow (34 to 71% of their depth). HSE06's gaps of GaN and AlN are 8% too narrow, and the other hybrids' 5 to 16% too wide. Oxides' gaps may be further off.", "relaxation_energies": "Missed. 20 were too large by 0.17 eV on average (53% of the measured mean), as an offset and not a factor, and the other hybrids' were larger still. In GaN about 0.07 eV of that comes from how the measured ones are defined. Changes within a host were good to 28%, and those over 0.1 eV had the right sign in 96% of pairs. Ten phonon energies were 37% too low, largely as they leave out the ions beyond the cell.", "light": "Missed. All 16 energies were too low, by 0.45 eV on average (17%; DD-r²SCAN's missed by 12% and HISS's by 11%) and by up to 1.3 in ZnO, though changes over 0.2 eV within a host all had the right sign. Ten widths in GaN were within 11% on average, but their order was unreliable.", "cross_sections": "Missed badly. 30 of 44 got a value. The 16 that release under three times their relaxation energy were off by a median factor of 10, and by up to 10⁵. The other 14 were off by a median factor of about 6,000, and by up to 10¹⁰ or more, nearly all too low, as were all 7 at attractive centres.", "barriers": "Missed. The cross-sections' own had a value for only 11, which missed by 0.02 eV on average, or as much as their size. Of the 16 classical barriers on the curves, 8 were under 0.1 eV, and the rest were 0.12 to 2.3 eV. So a high barrier or a small cross-section here doesn't show that the real capture is slow."}, "known_error": "A random sample, of 69 levels of 25 defects, was repeated in HSE06 in a cell about twice as large, at one k-point. In gaps over 2 eV the levels moved by 0.3% of the gap on average, the relaxation energies by 1.5% of their mean and the barriers by 5% of theirs. In narrower gaps those were 1.3%, 7% and 27%, the last mostly in a few cases. Cross-sections typically moved under twofold, but at worst by over 10⁵ (in Ge). By the later, fuller set of those repeats, about one in nine distances between the minima, and one in seven Huang–Rhys factors, moved by 10% or more. Searching 26 crossings in all coordinates changed their barriers by about 20% of their mean, and lowered 5 by over 0.1 eV. In a small cell, VASP's HSE06 repeated 172 sums of the two relaxation energies to 0.3% of their mean in the wider gaps, and to 0.5% in the narrower. In one more it ended in another electronic state, and was 55% higher. A barrier that rests on an extended curve is rough. Searching 61 defects again, with three times the random moves, found a lower state at 7 of their 183 stable charges (4%).", "definitions": "Q is the mass-weighted distance along the straight line from the higher charge's minimum (x = 0) to the lower's (x = 1). A charge's relaxation energy is its energy at the other's structure above its own minimum. Its phonon energy is from the cell's curvature along Q about that minimum, and its Huang–Rhys factor counts the phonons in its relaxation. A barrier on the curves is the least classical energy at which the two states meet, with the carrier at its band's edge. Tunnelling or a crossing off the line can make a real activation energy far lower, and a repulsive centre's field adds to it. Marcus's is (released − λ)²/4λ, for the mean relaxation energy λ, where the two are within twofold. A capture is inverted if it releases more than the final charge's relaxation energy. Light's energies are vertical ones, between the level and that band's edge. They're given where they lie in the gap and both charges keep the carrier on the defect, and don't show that it glows. A width is at half height, for a Gaussian. It takes one vibration along the line for all those in the cell, and so is narrower than they would give wherever soft and stiff ones both take part. A cross-section is for direct capture by many phonons alone, into one final structure, and is the coefficient over √(3kT/m), with the density-of-states mass. It leaves out capture through excited or hydrogen-like states, other vibrations, Auger capture and light, so a real one can be far larger. The carrier is taken to be in its band, though many oxides trap holes by themselves. A host's atom between the sites, with an empty site beside it, has sometimes just swung aside by about 1 Å, with its bonds whole. A small v is a vacancy.", "notes_with_values_in_HSE06_unless_they_name_another_method": ["Some of these results are doubtful; see the notes after them."], "band_gap_eV": {"HSE06": 0.79, "DD-r²SCAN": 0.7, "HISS": 1.06, "r²SCAN": 0.45}, "level_above_valence_band_eV": {"HSE06": 0.59, "DD-r²SCAN": 0.54, "HISS": 0.8, "r²SCAN": 0.39}, "distance_between_the_minima_u½Å": {"HSE06": 3.62, "DD-r²SCAN": 3.39, "HISS": 3.42, "r²SCAN": 3.24}, "longest_move_of_an_atom_Å": {"HSE06": 0.3, "DD-r²SCAN": 0.28, "HISS": 0.29, "r²SCAN": 0.27}, "states": [{"charge": 0, "net_spin_μB": 1, "structure_in_HSE06": "One H lies between the sites, with 1 C at 1.11 Å and 4 Ge at 2.17 to 2.52 Å. One C lies 0.47 Å from a 4-fold site of Ge, with 1 H at 1.11 Å and 3 Ge at 2.04 to 2.05 Å. Those two atoms are 1.11 Å apart.", "relaxation_energy_eV": {"HSE06": 0.28, "DD-r²SCAN": 0.25, "HISS": 0.29, "r²SCAN": 0.21}, "phonon_energy_meV": {"HSE06": 13, "DD-r²SCAN": 13, "HISS": 14, "r²SCAN": 13}, "Huang_Rhys_factor": {"HSE06": 22.0, "DD-r²SCAN": 19.0, "HISS": 21.0, "r²SCAN": 17.0}}, {"charge": -1, "net_spin_μB": 0, "structure_in_HSE06": "One H lies between the sites, with 1 C at 1.10 Å and 4 Ge at 2.04 to 2.45 Å. One C lies 0.64 Å from a 4-fold site of Ge, with 1 H at 1.10 Å and 3 Ge at 2.03 Å. Those two atoms are 1.10 Å apart.", "relaxation_energy_eV": {"HSE06": 0.21, "DD-r²SCAN": 0.18, "HISS": 0.24, "r²SCAN": 0.14}, "phonon_energy_meV": {"HSE06": 13, "DD-r²SCAN": 13, "HISS": 15, "r²SCAN": 12}, "Huang_Rhys_factor": {"HSE06": 16.0, "DD-r²SCAN": 14.0, "HISS": 16.0, "r²SCAN": 11.0}}], "electron_capture": {"reaction": "C_Ge–H_i(0) + e⁻ → C_Ge–H_i(-1)", "centre": "neutral", "energy_released_eV": {"HSE06": 0.2, "DD-r²SCAN": 0.16, "HISS": 0.26, "r²SCAN": 0.06}, "barrier_on_the_curves_eV": {"HSE06": 0.0, "DD-r²SCAN": 0.0, "HISS": 0.0, "r²SCAN": 0.02}, "Marcus's_barrier_eV": {"HSE06": 0.0, "DD-r²SCAN": 0.0, "HISS": 0.0, "r²SCAN": 0.02}, "absorbed_light_that_frees_the_carrier_eV": {"HSE06": 0.48, "DD-r²SCAN": 0.41, "HISS": 0.55, "r²SCAN": 0.27}, "direct_multiphonon_cross_section_at_300_K_cm²": {"HSE06": 4.9e-14, "DD-r²SCAN": 3.8e-14, "HISS": 4.7e-14, "r²SCAN": 1.1e-14}, "its_range_among_the_hybrids_in_decades": 0.1, "in_HSE06": {"coupling_eV_per_u½Å": 0.021, "coupling_taken_at": "C_Ge–H_i(-1)", "Sommerfeld_factor_at_300_K": 1.0, "coefficient_at_300_K_cm³_per_s": 1.2e-06, "cross_section_cm²": {"150 K": 9.6e-14, "450 K": 3.3e-14}, "its_activation_energy_near_300_K_eV": -0.03}}, "hole_capture": {"reaction": "C_Ge–H_i(-1) + h⁺ → C_Ge–H_i(0)", "centre": "attractive", "energy_released_eV": {"HSE06": 0.59, "DD-r²SCAN": 0.54, "HISS": 0.8, "r²SCAN": 0.39}, "barrier_rests_on_an_extended_curve_in": "HSE06, DD-r²SCAN, HISS and r²SCAN", "barrier_on_the_curves_eV": {"HSE06": 0.09, "DD-r²SCAN": 0.09, "HISS": 0.24, "r²SCAN": 0.04}, "Marcus's_barrier_eV": {"HSE06": 0.12, "DD-r²SCAN": 0.12, "HISS": 0.27, "r²SCAN": 0.07}, "emitted_light_eV": {"HSE06": 0.31, "DD-r²SCAN": 0.29, "HISS": 0.51, "r²SCAN": 0.18}, "its_width_at_0_K_eV": {"HSE06": 0.15, "DD-r²SCAN": 0.14, "HISS": 0.16, "r²SCAN": 0.13}, "absorbed_light_that_frees_the_carrier_eV": {"HISS": 1.04}, "doubts_on_the_cross_section": "An attractive centre often captures much faster through its hydrogen-like states.", "direct_multiphonon_cross_section_at_300_K_cm²": {"HSE06": 1.8e-15, "DD-r²SCAN": 1.8e-15, "HISS": 1.6e-17, "r²SCAN": 9.8e-15}, "its_range_among_the_hybrids_in_decades": 2.1, "in_HSE06": {"coupling_eV_per_u½Å": 0.0082, "coupling_taken_at": "C_Ge–H_i(0)", "Sommerfeld_factor_at_300_K": 3.2, "coefficient_at_300_K_cm³_per_s": 3.4e-08, "cross_section_cm²": {"150 K": 3.6e-16, "450 K": 3e-15}, "its_activation_energy_near_300_K_eV": 0.04}}, "agreement_between_methods": {"the_level_lies": {"in the gap's upper half": "HSE06, DD-r²SCAN, HISS and r²SCAN"}, "the_lower_barrier_on_the_curves_is": {"the electron's": "HSE06, DD-r²SCAN and HISS", "neither, within 0.05 eV or both too high": "r²SCAN"}, "the_electron's_capture_is": {"not inverted": "HSE06, DD-r²SCAN and r²SCAN", "inverted": "HISS"}, "the_hole's_capture_is": {"inverted": "HSE06, DD-r²SCAN, HISS and r²SCAN"}, "range_of_λ_among_the_hybrids_as_percent_of_its_mean": 20}, "atoms_in_HSE06": {"orbital_that_takes_the_carrier": "By Löwdin's projections at x = 0.5 and one k-point, which can make like atoms differ, it has 47% on Ge4 (mostly p) and 7% on C1 (mostly p), and 11% on the half of the atoms that is furthest from the defect.", "bonds_and_near_distances_that_change_most_Å_from_0_to_-1": ["Ge8–Ge5 2.437 → 2.417", "Ge6–Ge9 2.437 → 2.417", "Ge7–Ge10 2.437 → 2.417", "Ge3–C1 2.045 → 2.027", "Ge2–C1 2.045 → 2.027", "Ge1–C1 2.045 → 2.027"], "columns": "atom | place at x = 0, in Å from the defect's middle | move to x = 1, in Å | moments at x = 0 and 1, in μB", "nearest_atoms": ["C1 | 0.32 0.32 0.32 | 0.10 0.10 0.10 | 0.07 0.00", "H1 | -0.32 -0.32 -0.32 | 0.10 0.10 0.10 | 0.04 0.00", "Ge1 | 1.38 -1.07 1.38 | 0.03 0.03 0.03 | 0.01 0.00", "Ge2 | -1.07 1.38 1.38 | 0.03 0.04 0.04 | 0.01 0.00", "Ge3 | 1.38 1.38 -1.07 | 0.03 0.04 0.03 | 0.01 0.00", "Ge4 | -1.57 -1.57 -1.57 | 0.17 0.17 0.17 | 0.45 0.00", "Ge5 | -2.84 -2.84 0.03 | 0.02 0.02 -0.10 | 0.04 0.00", "Ge6 | -2.84 0.04 -2.84 | 0.02 -0.10 0.02 | 0.04 0.00", "Ge7 | 0.03 -2.84 -2.84 | -0.10 0.02 0.02 | 0.04 0.00", "Ge8 | -4.24 -4.24 -1.39 | -0.01 -0.01 0.00 | 0.03 0.00", "Ge9 | -4.24 -1.39 -4.24 | -0.01 0.00 -0.01 | 0.03 0.00", "Ge10 | -1.39 -4.24 -4.24 | 0.00 -0.01 -0.01 | 0.03 0.00"]}, "curves_in_HSE06": {"columns": "x | Q in u½Å | the cell's energy in eV above its own minimum, of C_Ge–H_i(0) | of C_Ge–H_i(-1). Brackets mark a point that the curve leaves out, as one charge's electrons are changing their state there or before it, and a dash one that wasn't obtained.", "points": ["-3.31 | -11.99 | 2.613 | –", "-2.65 | -9.60 | 1.539 | –", "-1.68 | -6.08 | 0.565 | (0.886)", "-0.73 | -2.63 | 0.119 | 0.478", "0.00 | 0.00 | 0.000 | 0.213", "0.25 | 0.90 | 0.016 | 0.131", "0.50 | 1.81 | 0.067 | 0.062", "0.75 | 2.71 | 0.153 | 0.016", "1.00 | 3.62 | 0.277 | 0.000", "1.74 | 6.28 | (0.830) | 0.169", "2.37 | 8.56 | – | 0.619", "3.01 | 10.91 | – | 1.403", "3.71 | 13.43 | – | 2.583"]}, "host_crystal": {"primitive_cell_Å": ["0.0000 2.8289 -2.8289", "-2.8285 -2.8288 0.0000", "0.0000 2.8289 2.8289"], "supercell_matrix": [[3, 6, 3], [3, 0, 3], [3, 0, -3]], "nearest_image_Å": 17, "means_over_directions_in_HSE06": {"optical_permittivity": 15.36, "static_permittivity": 15.4}, "masses_of_one_band_and_valley_in_HSE06": {"electron": {"density_of_states": 0.21, "harmonic_mean": 0.12}, "hole": {"density_of_states": 0.39, "harmonic_mean": 0.077}}}, "notes_on_the_results": {"notes_with_values_in_HSE06_unless_they_name_another_method": ["This C_Ge–H_i(-1) lies 0.14 eV above the lowest that was found at that charge, and so is metastable. The level between the two charges' lowest states is at 0.45 eV from the valence band's edge."]}, "run_times": ["HSE06 relaxation and search for lower electronic states in our DFT code, 3 runs (217 atoms): 53 to 63 s each on one H200.", "HSE06 relaxation and search for lower electronic states in our DFT code (217 atoms): 45 s on one H100.", "HSE06 in our DFT code: both charges' relaxations, the points of both curves, and the searches for lower electronic states (217 atoms): 457 s on one H200.", "HSE06 relaxation of the perfect supercell, and band edges in the primitive cell, in our DFT code (216 atoms): 23 s on one H200.", "HSE06 electron–phonon couplings with the band edges in our DFT code (217 atoms): 444 s on one H200.", "DD-r²SCAN in our DFT code: both charges' relaxations, the points of both curves, and the searches for lower electronic states (217 atoms): 694 s on one H200.", "DD-r²SCAN relaxation of the perfect supercell, and band edges in the primitive cell, in our DFT code (216 atoms): 24 s on one H200.", "HISS in our DFT code: both charges' relaxations, the points of both curves, and the searches for lower electronic states (217 atoms): 517 s on one H200.", "HISS relaxation of the perfect supercell, and band edges in the primitive cell, in our DFT code (216 atoms): 38 s on one H200.", "r²SCAN in our DFT code: both charges' relaxations, the points of both curves, and the searches for lower electronic states (217 atoms): 4,034 s on 32 vCPUs (AMD EPYC).", "r²SCAN relaxation of the perfect supercell, and band edges in the primitive cell, in our DFT code (216 atoms): 76 s on 32 vCPUs (AMD EPYC)."]}